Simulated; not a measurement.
{"formula": "CsCuSbSe3", "space_group": "P2_1/m", "property": "relaxed structure and formation energy", "method": {"name": "r²SCAN+rVV10", "program": "dft"}, "notes": ["A learned potential took the relaxation's first steps, and DFT finished it. No distortion of lower symmetry was looked for, except any that an order of spins or orbitals brings, so the crystal may be unstable against one.", "The values with spin–orbit coupling rest on a further run, with no atom moved. All the others leave it out.", "The hull is built from a list of measured and predicted phases of these elements, in the same method. Most of those were relaxed by a learned potential and then loosely by DFT, which in a few left the potential's cell as it was.", "In our tests the cohesive energies of 22 transition metals missed by 0.4 eV per atom on average, and a compound carries its elements' errors in proportion.", "The states at the Fermi level are averaged over about 0.1 eV.", "A label such as Se1 counts that element's sites, in the structure's order.", "The formation energy is relative to bcc Cs, fcc Cu, rhombohedral Sb and trigonal Se.", "Our list of phases has no other structure of this formula, so none was compared."], "values": {"formation_energy_eV_per_atom": -0.595, "energy_above_hull_meV_per_atom": 47, "cohesive_energy_eV_per_atom": 3.23, "band_gap_eV": 0.0, "states_at_fermi_level_per_eV_per_atom": 0.57, "unenhanced_sommerfeld_coefficient_mJ_per_K2_per_mol_of_atoms": 1.34, "density_g_per_cm3": 5.23, "volume_Å3_per_atom": 29.4, "magnetic_order": "none", "formation_energy_with_spin_orbit_eV_per_atom": -0.591, "band_gap_with_spin_orbit_eV": 0.0, "states_at_fermi_level_with_spin_orbit_per_eV_per_atom": 0.58, "dimensions_of_bonding": 3, "is_polar": false, "nearest_neighbours_Å": {"Cu–Se": 2.41, "Sb–Se": 2.8, "Cs–Se": 3.58}, "neighbours": {"Cs": "7 Se at 3.58 to 3.66 Å", "Cu": "4 Se (1 at 2.41, 2 at 2.45 and 1 at 2.50 Å) and 2 Cu at 2.57 Å [CuSe₄ tetrahedron, angles 103 to 116°]", "Sb": "6 Se (2 at 2.80, 2 at 2.81 and 2 at 2.83 Å) [SbSe₆ octahedron, angles 86 to 95°]", "Se1": "1 Cu at 2.50 Å, 2 Sb at 2.80 Å and 3 Cs (2 at 3.65 and 1 at 3.66 Å)", "Se2": "3 Sb (1 at 2.81 and 2 at 2.83 Å) and 2 Cs at 3.61 Å", "Se3": "3 Cu (1 at 2.41 and 2 at 2.45 Å), 1 Sb at 2.81 Å and 2 Cs at 3.58 Å"}, "shortest_distances_of_other_pairs_Å": {"Cu–Sb": 3.53, "Sb–Sb": 3.94, "Cs–Cs": 4.0}, "lowest_mixture_of_other_formulas": [{"formula": "CsCu3Se3", "space_group": "Pm-3n", "share_of_atoms": 0.389, "formation_energy_eV_per_atom": -0.552, "structure_is_from": "Alexandria"}, {"formula": "CsSb2Se4", "space_group": "P-1", "share_of_atoms": 0.389, "formation_energy_eV_per_atom": -0.615, "structure_is_from": "the Materials Project"}, {"formula": "CsSbSe2", "space_group": "P2_1/c", "share_of_atoms": 0.222, "formation_energy_eV_per_atom": -0.848, "structure_is_from": "the Materials Project"}], "energy_above_that_mixture_meV_per_atom": 47}, "structure": {"cell": {"a": 9.784, "b": 3.995, "c": 9.819, "beta": 113.17}, "sites": [["Cs", "2e", 0.2115, 0.25, 0.2496], ["Cu", "2e", 0.0689, 0.25, 0.5797], ["Sb", "2e", 0.6704, 0.25, 0.1418], ["Se", "2e", 0.1265, 0.25, 0.8515], ["Se", "2e", 0.5233, 0.25, 0.832], ["Se", "2e", 0.8015, 0.25, 0.4527]], "relaxed_in": "r²SCAN+rVV10", "before_relaxation": {"source": "a calculated one from the Alexandria database", "space_group": "P2_1/m", "cell": {"a": 9.943, "b": 4.098, "c": 10.016, "beta": 113.33}, "sites": [["Cs", "2e", 0.209, 0.25, 0.246], ["Cu", "2e", 0.0703, 0.25, 0.5802], ["Sb", "2e", 0.6692, 0.25, 0.144], ["Se", "2e", 0.1302, 0.25, 0.8473], ["Se", "2e", 0.5272, 0.25, 0.8402], ["Se", "2e", 0.8045, 0.25, 0.4565]]}}, "notes_on_the_results": {"notes": ["Through its 4 Se, Cu shares edges with 2 Cu and 2 Sb, and corners with 2 Cu (Cu–Se–Cu 109°) and 1 Sb. Through its 6 Se, Sb shares edges with 2 Cu and 4 Sb, and a corner with 1 Cu. That count leaves out Cs.", "No lower state came from starting with parallel or opposed spins."], "on_the_method": {"known_error": "On compounds with a large volume per atom in our tests, it missed measured formation enthalpies by 0.06 eV per atom and volumes by 1.7% on average. Its competing phases and elements may have used any of our builds. Put on one zero, their energies agreed within 0.13 meV per atom in nine of ten, but about one magnetic run in fifty ended in another state."}}, "run_times": {"relaxation_and_ground_state": ["The learned potential PET-MAD, first guess at the structure, which DFT may not use (12 atoms): 12 s on 4 vCPUs (AMD EPYC).", "r²SCAN+rVV10 single point (12 atoms, 32 k-points, spin-polarised): 45 s on 4 vCPUs (Intel Xeon).", "r²SCAN+rVV10 single point, 11 runs: from 7 s (12 atoms, 120 k-points, light settings) to 24 s (12 atoms, 240 k-points) on 16 vCPUs, summing to 2.5 min.", "r²SCAN+rVV10 relaxation (12 atoms, 120 k-points, 8 steps): 31 s on 16 vCPUs (Intel Xeon).", "r²SCAN+rVV10 single point with band energies (12 atoms, 120 k-points, bands at 187 k-points): 32 s on 16 vCPUs (Intel Xeon).", "r²SCAN+rVV10 single point with density of states (12 atoms, 70 k-points, 560-point k-mesh for the density of states): 15 s on 16 vCPUs (AMD EPYC).", "r²SCAN+rVV10+SOC single point with density of states (12 atoms, 70 k-points, 560-point k-mesh for the density of states): 28 s on 16 vCPUs (AMD EPYC).", "Together these used 72 vCPU-minutes."]}}